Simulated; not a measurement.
{"material": "amorphous SiO₂/largely crystalline HfO₂ with an oxide layer of 50% Lu and 50% Mg", "family": "dipole layers between amorphous silica and largely crystalline hafnia", "design": {"dopant": "Mg", "codopant": "Lu", "share": 50}, "added_cations_1e14_per_cm2": {"Lu": 3.63, "Mg": 3.63}, "method": "Learned potentials made this structure. NEP89 quenched the two films, and PET-MAD relaxed them, and then, with every mass set to 25 u, melted the middle of the stack at 5000 K, held it at 3200 K for 4.5 ps, cooled it to 1400 K in 9 ps and then to 100 K, and relaxed it. r²SCAN at 500 eV (PAW, Γ point, dipole correction) then relaxed it for up to 12 steps, towards 0.12 eV/Å. Atoms tagged 0 stayed where the potentials put them, and those tagged 2 moved as one body. The undoped stacks' and crystalline oxides' values were calculated beforehand in the DFT code, with the same PAW files. A threshold shift is the vacuum step of a blank, which is the same stack with a layer of HfO₂, less this stack's.", "check_against_measurements": "This method missed its check: for six elements, differences between mean shifts were 0.32 V off, where 0.25 was allowed and predicting no change gives 0.44. That supports a large change's direction, and not its size. The other quantities are unchecked. No measured shift was compared for Lu.", "limits": "There is no silicon channel, gate metal or fixed charge, and the layer was put at the interface by hand. The potentials have no explicit long-range electrostatics. PET-MAD's energies favour large dipoles more than r²SCAN's do, so it probably exaggerates differences between layers. The slab's free faces can set its gap. The melt's height is fixed by an assumed volume for each oxide, which the added thickness mostly repeats.", "note": "This is one small glass. Its step scatters from glass to glass by 0.6 to 1.2 V, depending on the layer, so only the mean of many is a prediction. A state's shares are as the DFT code divides it among the atoms, and another division would give other shares.", "zero_of_the_shifts": "The blank only adds HfO₂ to HfO₂, which should shift nothing, yet its vacuum step lies 0.26 ± 0.05 V from that of the stack with no layer, for an unknown cause. So the zero of these shifts is unsure by about that much, and those from the blank were mostly more negative than the measured ones.", "threshold_shift_of_all_cells_V": {"mean": -0.289, "standard_error": 0.077, "cells": 128, "mean_from_the_stack_with_no_layer": -0.025}, "r2SCAN": {"vacuum_step_hafnia_less_silica_eV": -1.222, "slab_gap_eV": 4.242, "highest_filled_state_shares": {"O": 0.86, "Si": 0.0, "Hf": 0.01, "Lu": 0.09, "Mg": 0.03}, "lowest_empty_state_shares": {"O": 0.58, "Si": 0.08, "Hf": 0.22, "Lu": 0.07, "Mg": 0.06}, "threshold_shift_V": -0.298, "largest_force_left_eV_per_angstrom": 0.079, "dopants": {"Lu": {"effective_coordination_number": 4.7, "oxygen_bond_angstrom": 2.181, "share_of_its_oxygens_on_Si": 0.57, "share_of_its_oxygens_on_Hf": 0.52}, "Mg": {"effective_coordination_number": 4.03, "oxygen_bond_angstrom": 2.014, "share_of_its_oxygens_on_Si": 0.4, "share_of_its_oxygens_on_Hf": 0.67}}, "Si_O_Si_bridges": 40, "oxygens_on_one_Si": 16, "O_O_bonds": 0}, "structure_from_the_learned_potentials": {"cell_angstrom": [10.5, 10.5, 28.0], "elements": "O Si O Si O O O Si O O Si Si O O Si Si O Si O Si O O O O O O Si O O Si Si O Si O O O O O O O O O Si O Si Si Si Si O O O O O O O O Si Si O O O O Si Si O O Si O O O O Si O O Hf O Hf O O O O O O O Hf Hf O Hf O O O O O O O O O O O Hf O Hf O O O Hf Hf O Hf O Hf O O O O Hf O O O O O Hf Hf Hf O Hf O Hf O O O O O Hf Hf O Hf Hf Hf O Hf O Hf O O O Lu O O O O Mg Mg O Lu Mg Lu O O Lu Mg O", "tags": "100110101110011100010110001110011100100000011001011110001000101100111110121121111111111222122111222222212111222122212121222111112221211222211122111111111111111111", "positions_angstrom": [[2.301, 2.253, 12.147], [8.084, 5.656, 6.46], [2.458, 1.23, 7.656], [0.771, 1.577, 11.966], [4.294, 6.124, 9.736], [4.621, 7.228, 5.365], [2.527, 2.982, 9.698], [8.967, 0.831, 7.044], [3.566, 6.835, 12.501], [5.665, 8.521, 10.566], [2.933, 3.444, 11.16], [7.81, 8.662, 6.661], [7.625, 8.585, 8.294], [7.94, 6.695, 10.369], [2.067, 6.353, 12.031], [6.584, 9.223, 9.419], [8.011, 5.58, 8.088], [2.859, 3.557, 5.627], [8.404, 7.239, 6.133], [2.712, 4.956, 15.473], [5.014, 1.647, 7.103], [1.261, 4.269, 15.601], [3.279, 5.0, 17.033], [6.356, 9.006, 6.029], [0.539, 3.223, 7.824], [4.599, 8.04, 7.828], [5.978, 2.534, 11.022], [9.376, 4.552, 10.169], [8.748, 1.39, 14.977], [5.016, 5.669, 5.779], [3.93, 6.607, 8.254], [7.334, 8.966, 12.732], [1.241, 7.367, 9.127], [0.899, 6.338, 13.195], [9.648, 1.973, 6.096], [4.716, 5.544, 7.357], [0.782, 0.667, 10.617], [10.43, 6.488, 8.812], [6.643, 5.344, 5.695], [5.637, 10.237, 8.618], [2.336, 6.854, 8.012], [2.965, 3.714, 7.238], [6.07, 1.26, 8.25], [7.399, 10.269, 10.397], [9.538, 0.399, 13.959], [10.417, 3.417, 6.306], [4.815, 8.59, 6.299], [8.316, 9.75, 11.629], [9.85, 0.458, 8.339], [9.61, 9.263, 10.728], [6.22, 2.358, 14.702], [2.218, 4.781, 11.595], [1.64, 7.181, 10.696], [3.967, 4.629, 5.032], [7.546, 1.38, 7.602], [0.984, 8.976, 8.904], [7.203, 1.409, 15.547], [3.644, 0.997, 6.514], [3.87, 9.921, 6.084], [9.304, 4.615, 6.075], [4.573, 3.426, 11.474], [1.226, 3.705, 5.323], [8.953, 5.931, 9.378], [8.93, 3.811, 11.516], [8.76, 9.914, 6.256], [3.258, 1.998, 5.267], [0.02, 10.098, 9.597], [7.365, 3.303, 11.341], [5.877, 2.307, 9.452], [8.886, 4.657, 12.888], [0.528, 0.883, 13.447], [2.073, 2.758, 8.191], [7.214, 2.141, 17.046], [3.509, 9.142, 21.146], [7.359, 8.538, 14.932], [3.362, 2.574, 17.317], [1.757, 8.027, 21.432], [6.781, 10.351, 15.79], [1.786, 7.832, 19.318], [4.156, 0.097, 13.563], [6.89, 7.886, 17.023], [0.374, 7.519, 17.04], [5.337, 2.5, 19.182], [7.403, 4.862, 17.866], [3.47, 6.476, 18.819], [7.497, 5.146, 14.438], [3.694, 4.216, 14.414], [0.008, 0.114, 22.535], [8.756, 4.212, 22.961], [5.255, 4.211, 22.968], [5.161, 5.406, 18.857], [8.759, 1.406, 22.91], [1.759, 9.466, 22.958], [5.325, 7.873, 19.276], [8.778, 0.05, 18.691], [10.246, 4.856, 17.966], [0.007, 9.142, 21.145], [8.756, 9.464, 22.96], [5.257, 6.655, 22.911], [3.509, 5.362, 22.537], [0.004, 1.365, 20.95], [3.509, 0.111, 22.537], [1.754, 6.656, 22.903], [1.853, 5.278, 19.079], [1.753, 1.407, 22.907], [0.152, 6.649, 18.798], [0.02, 1.03, 18.889], [8.769, 7.364, 19.266], [7.007, 0.112, 22.537], [3.51, 3.892, 21.146], [8.756, 2.776, 21.435], [8.771, 0.518, 12.519], [7.003, 3.893, 21.147], [3.509, 1.365, 20.955], [5.258, 9.463, 22.964], [3.562, 1.116, 18.615], [7.002, 6.616, 20.955], [1.723, 9.249, 15.422], [7.005, 9.144, 21.145], [1.708, 0.038, 18.513], [0.007, 6.614, 20.95], [8.756, 8.027, 21.434], [7.006, 5.361, 22.539], [1.621, 3.73, 17.785], [8.69, 2.597, 19.296], [4.612, 6.378, 14.205], [8.411, 6.855, 14.773], [5.243, 9.004, 17.513], [1.76, 4.214, 22.96], [3.508, 6.615, 20.953], [5.261, 1.406, 22.913], [3.93, 10.429, 16.883], [8.758, 6.653, 22.904], [7.131, 1.147, 18.939], [8.878, 3.597, 17.382], [0.008, 3.89, 21.145], [5.257, 8.025, 21.436], [1.759, 2.776, 21.433], [0.008, 5.362, 22.534], [5.34, 8.199, 14.716], [6.956, 6.604, 18.743], [9.383, 9.39, 14.556], [5.256, 2.775, 21.437], [7.006, 1.367, 20.953], [5.852, 5.328, 15.568], [3.629, 7.844, 17.349], [5.282, 3.902, 17.425], [1.743, 2.463, 19.352], [0.057, 2.316, 17.351], [5.74, 1.29, 11.975], [6.144, 5.793, 12.976], [1.879, 8.903, 17.395], [5.444, 9.844, 12.256], [8.91, 4.13, 15.443], [5.915, 6.478, 10.956], [10.455, 4.62, 14.124], [0.481, 7.776, 14.952], [5.469, 10.482, 18.859], [10.172, 2.765, 11.814], [4.435, 2.118, 13.579], [3.492, 9.718, 15.068], [2.737, 6.517, 15.065]]}, "structure_after_r2SCAN": {"cell_angstrom": [10.5, 10.5, 28.0], "elements": "O Si O Si O O O Si O O Si Si O O Si Si O Si O Si O O O O O O Si O O Si Si O Si O O O O O O O O O Si O Si Si Si Si O O O O O O O O Si Si O O O O Si Si O O Si O O O O Si O O Hf O Hf O O O O O O O Hf Hf O Hf O O O O O O O O O O O Hf O Hf O O O Hf Hf O Hf O Hf O O O O Hf O O O O O Hf Hf Hf O Hf O Hf O O O O O Hf Hf O Hf Hf Hf O Hf O Hf O O O Lu O O O O Mg Mg O Lu Mg Lu O O Lu Mg O", "tags": "100110101110011100010110001110011100100000011001011110001000101100111110121121111111111222122111222222212111222122212121222111112221211222211122111111111111111111", "positions_angstrom": [[2.504, 2.26, 12.074], [8.084, 5.656, 6.46], [2.458, 1.23, 7.656], [0.984, 1.59, 11.85], [4.288, 6.1, 9.72], [4.621, 7.228, 5.365], [2.597, 3.006, 9.672], [8.967, 0.831, 7.044], [3.875, 6.831, 12.38], [5.751, 8.508, 10.55], [3.117, 3.47, 11.102], [7.81, 8.662, 6.661], [7.625, 8.585, 8.294], [8.02, 6.639, 10.389], [2.342, 6.388, 11.947], [6.623, 9.25, 9.408], [8.011, 5.58, 8.088], [2.859, 3.557, 5.627], [8.404, 7.239, 6.133], [3.049, 4.942, 15.279], [5.014, 1.647, 7.103], [1.635, 4.199, 15.372], [3.684, 4.929, 16.804], [6.356, 9.006, 6.029], [0.539, 3.223, 7.824], [4.599, 8.04, 7.828], [6.126, 2.549, 10.997], [9.444, 4.464, 10.008], [8.991, 1.437, 14.843], [5.016, 5.669, 5.779], [3.93, 6.607, 8.254], [7.488, 9.001, 12.678], [1.251, 7.372, 9.12], [1.192, 6.388, 13.12], [9.648, 1.973, 6.096], [4.716, 5.544, 7.357], [0.944, 0.672, 10.514], [10.43, 6.488, 8.812], [6.643, 5.344, 5.695], [5.637, 10.237, 8.618], [2.336, 6.854, 8.012], [2.965, 3.714, 7.238], [6.07, 1.26, 8.25], [7.461, 10.3, 10.36], [9.751, 0.439, 13.819], [10.417, 3.417, 6.306], [4.815, 8.59, 6.299], [8.414, 9.804, 11.574], [9.85, 0.458, 8.339], [9.694, 9.299, 10.701], [6.378, 2.27, 14.683], [2.407, 4.796, 11.574], [1.779, 7.204, 10.654], [3.967, 4.629, 5.032], [7.546, 1.38, 7.602], [0.984, 8.976, 8.904], [7.465, 1.375, 15.443], [3.644, 0.997, 6.514], [3.87, 9.921, 6.084], [9.304, 4.615, 6.075], [4.752, 3.485, 11.396], [1.226, 3.705, 5.323], [8.986, 5.896, 9.356], [9.11, 3.777, 11.405], [8.76, 9.914, 6.256], [3.258, 1.998, 5.267], [0.078, 10.128, 9.565], [7.54, 3.257, 11.34], [5.961, 2.33, 9.432], [9.182, 4.705, 12.713], [0.734, 0.882, 13.307], [2.073, 2.758, 8.191], [7.596, 2.139, 16.903], [4.021, 9.042, 20.919], [7.702, 8.531, 14.81], [3.846, 2.487, 17.083], [2.269, 7.928, 21.204], [7.118, 10.311, 15.734], [2.267, 7.723, 19.094], [4.304, 0.043, 13.47], [7.351, 7.823, 16.824], [0.793, 7.41, 16.863], [5.811, 2.422, 18.984], [7.917, 4.802, 17.652], [3.944, 6.376, 18.599], [7.892, 5.201, 14.29], [4.058, 4.245, 14.215], [0.52, 0.015, 22.307], [9.268, 4.112, 22.733], [5.767, 4.112, 22.741], [5.644, 5.331, 18.604], [9.271, 1.306, 22.682], [2.271, 9.366, 22.731], [5.81, 7.788, 19.057], [9.249, -0.027, 18.413], [10.728, 4.737, 17.767], [0.519, 9.042, 20.918], [9.268, 9.364, 22.733], [5.769, 6.555, 22.684], [4.021, 5.262, 22.309], [0.516, 1.265, 20.722], [4.021, 0.011, 22.31], [2.266, 6.556, 22.676], [2.339, 5.168, 18.889], [2.265, 1.308, 22.68], [0.625, 6.522, 18.6], [0.482, 0.948, 18.658], [9.26, 7.279, 19.054], [7.519, 0.013, 22.309], [4.022, 3.792, 20.918], [9.268, 2.676, 21.207], [8.901, 0.581, 12.432], [7.515, 3.793, 20.92], [4.021, 1.265, 20.727], [5.77, 9.363, 22.736], [4.027, 1.043, 18.417], [7.514, 6.516, 20.727], [2.041, 9.245, 15.323], [7.517, 9.044, 20.917], [2.171, -0.052, 18.356], [0.519, 6.514, 20.723], [9.268, 7.928, 21.207], [7.518, 5.261, 22.311], [2.091, 3.636, 17.575], [9.202, 2.496, 19.067], [4.967, 6.371, 14.132], [8.814, 6.893, 14.596], [5.685, 8.93, 17.316], [2.272, 4.114, 22.733], [4.02, 6.515, 20.726], [5.773, 1.306, 22.686], [4.337, 10.338, 16.735], [9.27, 6.553, 22.677], [7.603, 1.055, 18.731], [9.358, 3.504, 17.15], [0.52, 3.79, 20.918], [5.769, 7.925, 21.208], [2.271, 2.676, 21.206], [0.52, 5.262, 22.306], [5.635, 8.215, 14.675], [7.444, 6.526, 18.522], [9.641, 9.432, 14.415], [5.768, 2.675, 21.21], [7.518, 1.267, 20.726], [6.245, 5.328, 15.431], [4.079, 7.758, 17.136], [5.748, 3.808, 17.189], [2.246, 2.372, 19.124], [0.541, 2.223, 17.108], [5.865, 1.304, 11.938], [6.466, 5.834, 12.886], [2.304, 8.799, 17.26], [5.577, 9.83, 12.185], [9.301, 4.132, 15.233], [5.958, 6.446, 10.902], [10.821, 4.632, 13.91], [0.769, 7.812, 14.812], [5.948, 10.402, 18.659], [10.378, 2.765, 11.687], [4.585, 2.058, 13.552], [3.85, 9.554, 14.975], [3.069, 6.511, 14.919]]}, "run_times": ["melt and quench of 2 cells with the learned potential PET-MAD, 64 runs (162 atoms): 2,270 to 4,951 s each on 4 vCPUs (AMD EPYC, Intel Xeon).", "r²SCAN relaxation, 128 runs (162 atoms): 87 to 965 s each on 16 vCPUs (AMD EPYC, Intel Xeon).", "HSE06 single point, 4 runs (162 atoms): 624 to 1,263 s each on 16 vCPUs (AMD EPYC, Intel Xeon)."]}